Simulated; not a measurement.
{"formula": "AgCu2NbSe4", "space_group": "P-42m", "property": "electric field gradients and quadrupole couplings", "method": {"name": "r²SCAN+rVV10", "program": "dft", "known_error": "In our tests on 74 crystals, 83 quadrupole couplings of various elements lay typically 10% from the measured ones, and within 25% four times in five, though small ones can be far off."}, "notes": ["The gradients are for atoms at rest. Vzz is the tensor's principal value of largest size. A coupling is the size of eQVzz/h, for the isotope's tabulated quadrupole moment Q (Stone, IAEA, INDC(NDS)-0833, 2021).", "The remaining notes are on the crystal's structure and ground state.", "r²SCAN+rVV10 puts Cu's and Ag's filled d levels too high, so such a compound's gap is typically 0.6 to 1.1 eV too narrow, and can close."], "values": {"sites": {"Ag": {"Vzz_1e21_V_per_m2": -4.89, "asymmetry": 0.0}, "Cu": {"Vzz_1e21_V_per_m2": -1.46, "asymmetry": 0.23, "Vzz_axis": "at right angles to c", "isotope": "63Cu", "quadrupole_coupling_size_MHz": 7.74, "highest_NQR_line_MHz": 3.9}, "Nb": {"Vzz_1e21_V_per_m2": 3.97, "asymmetry": 0.0, "isotope": "93Nb", "quadrupole_coupling_size_MHz": 30.8, "highest_NQR_line_MHz": 5.13}, "Se": {"Vzz_1e21_V_per_m2": -6.27, "asymmetry": 0.07}}}, "structure": {"cell": {"a": 5.649, "c": 6.034}, "sites": [["Ag", "1a", 0, 0, 0], ["Cu", "2f", 0.5, 0, 0.5], ["Nb", "1c", 0, 0, 0.5], ["Se", "4n", 0.2566, 0.2566, 0.274]], "relaxed_in": "r²SCAN+rVV10", "starting_structure": "a calculated one, made by putting other elements into a structure from the Materials Project or the Crystallography Open Database and relaxing it with the learned potential PET-OMat"}, "ground_state": {"method": "r²SCAN+rVV10", "program": "dft", "energy_above_hull_meV_per_atom": 0, "magnetic_order": "none"}, "notes_on_the_results": {"notes": ["By Löwdin's projections, Cu's d orbitals hold 9.73 electrons, and dxy + dx²−y² − (dxz + dyz)/2 − dz² is +0.03, with z along the axis of Vzz. These counts move charge from anions to cations, so they compare only between sites with like neighbours, and to about 0.03 electron. A positive imbalance makes Vzz more positive, but uneven p orbitals, which aren't counted, often outweigh it."]}, "run_times": {"this_property": ["r²SCAN+rVV10 single point with electric field gradients (8 atoms, 192 k-points): 22 s on 4 vCPUs (AMD EPYC).", "r²SCAN+rVV10 single point (8 atoms, 192 k-points): 29 s on 4 vCPUs (AMD EPYC).", "Together these used 3.4 vCPU-minutes."]}}